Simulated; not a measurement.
{"formula": "AcZn3N3", "space_group": "P6_3/m", "property": "orbital make-up of the electronic states", "method": {"name": "r²SCAN, with Löwdin's projections of the states", "program": "our DFT code", "known_error": "In our tests on 61 crystals, our DFT code and VASP agreed within 0.05 eV on a centre and 1 point on a share nine times in ten, but another choice of orbitals often changes a share by 10 to 60% of itself, and typically moves a centre by 0.1 eV, or by 0.3 for an early metal's d and 0.7 for a metal's p."}, "notes": ["Our DFT code projects the states on free atoms' orbitals, made orthogonal by Löwdin's method, and our own script averages over energy, so counts and shares are approximate.", "A shell's centre is the mean energy of the middle 80% of its filled states, over all its element's atoms, and its marks are the means around their 10% and 90% points. Its count includes its share of the bonds, so a formally empty shell has one too.", "What a shell has below the lowest energy that is counted, as in the 2s bands of N, O and F, is left out, so its count can be short.", "In our tests against measurement (in arXiv:1505.05245 and arXiv:2007.11150), r²SCAN put the d states of Zn and Cd 1.6 to 3.2 eV too high.", "Energies are from the valence-band top, and states are counted down to −12 eV, or −17 for Zn 3d. A shell may have gaps between its marks, so its centre is a mean and needn't be a level. Weight in a distant band can pull a mark far out, and the centre too.", "The shares of the highest filled and the lowest empty state are means over any states that are degenerate with them. Those within 0.3 eV can differ, since a flatter band nearby can outweigh that state.", "The d shell of Ac is wide enough to take in part of the neighbours' states, so its weight in the filled states can be too high.", "The f shell of Ac is empty in the free atom, so its count is mixed in from other states, and its weight in the filled states depends much on the projection.", "The values leave out spin–orbit coupling."], "caution": "Some of these results are doubtful; see the notes after them.", "structure": {"cell": {"a": 8.567, "c": 3.372}, "sites": [["Zn", "6h", 0.2981, 0.011, 0.25], ["Ac", "2c", "1/3", "2/3", 0.25], ["N", "6h", 0.3996, 0.2733, 0.25]], "relaxed_in": "r²SCAN", "starting_structure": "a calculated one from the Alexandria database"}, "values": {"filled_shells": {"Zn 3d": {"electrons_per_atom": 9.9, "centre_eV": -6.64, "lower_mark_eV": -7.1, "upper_mark_eV": -5.5}, "Ac 6d": {"electrons_per_atom": 1.5, "centre_eV": -3.53, "lower_mark_eV": -6.4, "upper_mark_eV": -1.5}, "Ac 5f": {"electrons_per_atom": 0.5, "centre_eV": -2.79, "lower_mark_eV": -5.7, "upper_mark_eV": -1.1}, "N 2p": {"electrons_per_atom": 4.5, "centre_eV": -2.78, "lower_mark_eV": -6.2, "upper_mark_eV": -1.1}}, "shares_within_0.3_eV_of_the_valence_band_top_percent": {"N 2p": 77, "Zn 3d": 14, "Ac 5f": 3, "Ac 6d": 1, "the rest": 6}, "shares_within_0.3_eV_of_the_conduction_band_bottom_percent": {"N 2p": 19, "Zn 3d": 4, "Ac 6d": 2, "the rest": 75}, "shares_of_the_highest_filled_state_percent": {"N 2p": 80, "Zn 3d": 14, "Ac 5f": 2, "the rest": 4}, "shares_of_the_lowest_empty_state_percent": {"N 2p": 12, "Zn 3d": 4, "Ac 6d": 1, "the rest": 83}}, "ground_state": {"method": "r²SCAN", "program": "our DFT code", "energy_above_hull_meV_per_atom": 0, "magnetic_order": "none"}, "notes_on_the_results": {"notes": ["The rest of the states lies in shells that aren't named, such as most elements' outer s, or in no orbital, as between the atoms. At the conduction-band bottom it is so large that the named shells are a poor description. Most metals' empty p shells aren't projected on, so their neighbours' counts and shares take in part of that weight.", "The remaining notes are on the crystal's structure and ground state.", "At its size, the gap in r²SCAN is typically 20 to 40% too narrow, by our tests, and can be under half the real one."]}, "run_times": {"this_property": ["Our DFT code, r²SCAN single point with density of states (14 atoms, 144 k-points, 1,088-point k-mesh for the density of states): 29 s on 16 vCPUs (Intel Xeon)."]}}